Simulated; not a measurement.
{"formula": "Zr3Ir5", "space_group": "Cmmm", "property": "plasma frequency and Fermi velocity", "method": {"name": "r²SCAN", "program": "The DFT code and BoltzTraP2 26.3.1", "known_error": "In our tests on 28 metals, its plasma frequencies missed the measured ones by 13% in the median and were mostly too high, most of all in the magnets Fe and FeSn, at 1.7 and 2.6 times the measured."}, "notes": ["BoltzTraP2 interpolated the bands from 625 irreducible k-points. The sums over the Fermi surface are at 300 K, without spin–orbit coupling. The plasma frequency is Drude's, unscreened. All electrons are taken to have one mean free path λ, which isn't calculated. Correlations that make electrons heavier are left out."], "structure": {"cell": {"a": 7.512, "b": 8.376, "c": 4.238}, "sites": [["Zr", "2a", 0, 0, 0], ["Zr", "4j", 0, 0.2886, 0.5], ["Ir", "2b", 0.5, 0, 0], ["Ir", "4e", 0.25, 0.25, 0], ["Ir", "4h", 0.2242, 0, 0.5]], "relaxed_in": "r²SCAN", "starting_structure": "a calculated one from the Alexandria database"}, "values": {"plasma_frequency_eV": 3.95, "rms_fermi_velocity_1e5_m_per_s": 4.82, "resistivity_times_mean_free_path_1e-16_ohm_m2": 16.2, "lowest_plasma_frequency_eV": 3.79, "highest_plasma_frequency_eV": 4.24, "resistivity_times_mean_free_path_along_best_axis_1e-16_ohm_m2": 14.0, "resistivity_times_mean_free_path_along_worst_axis_1e-16_ohm_m2": 17.8}, "ground_state": {"method": "r²SCAN", "program": "dft", "energy_above_hull_meV_per_atom": 37, "magnetic_order": "none"}, "notes_on_the_results": {"notes": ["The plasma frequency is 4.24 eV along b, 3.80 along a and 3.79 along c, with a root mean square of 3.95. On their own k-mesh, these sums have 0.43 states per eV and atom at the Fermi level.", "The resistivity times λ is 14.0 × 10⁻¹⁶ Ω m² along b, 17.5 along a and 17.8 along c, with a harmonic mean of 16.2."]}, "run_times": {"this_property": ["r²SCAN single point with band energies (8 atoms, 336 k-points, bands at 97 k-points): 11 s on 4 vCPUs (AMD EPYC).", "r²SCAN single point with band energies, 4 runs (8 atoms, 336 k-points): from 8 s (bands at 320 k-points) to 22 s (bands at 625 k-points) on 16 vCPUs, summing to 57 s.", "BoltzTraP2, band interpolation and Boltzmann transport, 3 runs (8 atoms, 7 bands): from 4 s (97 irreducible k-points) to 6 s (625 irreducible k-points) on 4 vCPUs, summing to 15 s.", "Together these used 17 vCPU-minutes."]}}